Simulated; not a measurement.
{"material": "amorphous Al₇₉La₁₄B₇ oxynitride with 10% N", "nominal_atomic_percent": {"Al": 32.53, "B": 2.88, "La": 5.76, "N": 5.88, "O": 52.94}, "how_its_cells_were_made": "The learned potential PET-MAD-S 1.6 cooled 6 melts of about 102 atoms (starting temperature 3200 to 3700 K) at 89 to 100 K/ps, with its pressure corrected to DFT's, to 45% of their starting temperature, and then to 300 K in a few ps. VASP, in r²SCAN+rVV10 without spin, then relaxed each glass's atoms and volume at 0 K. Springs kept the hot anions from pairing. So fast a quench leaves more disorder than a real glass has, and the composition may really crystallise or unmix.", "cell": "Number 2 of 6. One cell's values scatter about the glass's.", "atoms_in_the_cell": {"Al": 33, "B": 3, "La": 6, "N": 6, "O": 54}, "structure": {"method": "A learned potential's quench, last relaxed in r²SCAN+rVV10 by our DFT code.", "cubic_cell_side_angstrom": 10.588, "positions_angstrom": {"Al": [[1.14, 9.96, 6.84], [4.38, 2.74, 8.42], [7.49, 9.08, 0.86], [3.14, 0.78, 6.03], [9.78, 9.14, 9.23], [6.45, 4.01, 6.3], [0.1, 5.32, 3.15], [0.06, 8.78, 2.72], [8.5, 6.97, 2.35], [7.62, 4.21, 3.21], [1.82, 4.55, 8.8], [4.09, 10.03, 8.58], [4.61, 0.16, 3.66], [9.17, 2.84, 4.97], [5.44, 3.83, 1.09], [5.37, 6.49, 1.79], [10.15, 6.26, 7.95], [9.97, 0.44, 1.05], [3.09, 4.91, 1.92], [8.94, 0.69, 7.11], [3.7, 1.75, 0.97], [6.04, 0.77, 6.71], [2.45, 6.93, 7.22], [7.25, 1.32, 2.5], [4.19, 5.78, 9.48], [0.04, 7.5, 5.56], [3.88, 3.06, 5.22], [8.0, 6.15, 5.55], [9.92, 3.24, 8.17], [4.73, 8.61, 5.83], [3.35, 8.03, 2.92], [3.84, 5.64, 4.81], [0.87, 4.54, 5.69]], "B": [[6.37, 4.53, 9.18], [4.57, 9.63, 0.83], [0.93, 2.25, 10.44]], "La": [[8.01, 9.37, 4.64], [1.39, 1.8, 3.35], [10.1, 4.7, 0.33], [1.84, 7.95, 0.03], [6.91, 1.47, 9.94], [6.91, 7.73, 7.96]], "N": [[0.85, 3.03, 9.24], [3.82, 6.25, 3.11], [9.19, 7.08, 6.61], [4.36, 5.42, 0.63], [3.56, 1.56, 4.29], [1.22, 5.52, 7.32]], "O": [[7.45, 10.35, 7.05], [4.78, 10.5, 5.84], [9.33, 4.86, 8.71], [0.11, 0.04, 2.56], [3.79, 3.24, 1.97], [3.55, 4.34, 8.63], [3.19, 7.07, 8.81], [1.99, 1.73, 0.56], [10.16, 10.09, 7.71], [2.56, 4.29, 5.05], [4.38, 8.29, 1.46], [6.03, 3.6, 8.16], [1.47, 5.58, 10.21], [6.23, 4.86, 2.41], [5.18, 0.9, 8.3], [4.1, 0.19, 1.82], [10.3, 8.75, 4.44], [3.68, 9.74, 10.25], [6.86, 4.0, 10.33], [8.12, 9.08, 9.75], [1.35, 8.21, 6.6], [10.34, 6.94, 2.11], [8.75, 8.8, 2.18], [8.19, 0.46, 1.19], [3.72, 6.97, 5.97], [6.5, 2.28, 6.04], [8.01, 6.91, 4.0], [6.99, 7.29, 1.35], [6.21, 2.25, 1.5], [6.4, 0.16, 3.49], [10.43, 7.52, 9.16], [8.2, 2.53, 3.34], [9.19, 1.14, 5.46], [10.28, 2.12, 0.57], [3.61, 2.35, 6.85], [5.94, 9.87, 0.47], [2.66, 10.42, 7.64], [0.01, 3.64, 4.12], [10.19, 3.45, 6.46], [5.93, 5.83, 9.1], [1.45, 0.47, 5.54], [0.09, 9.85, 10.54], [1.35, 4.63, 2.13], [4.05, 9.05, 4.14], [4.57, 2.41, 10.18], [8.95, 5.05, 2.42], [0.53, 6.05, 4.7], [6.83, 5.67, 6.74], [6.4, 8.13, 5.65], [5.04, 4.38, 5.23], [4.86, 8.75, 7.68], [7.97, 4.34, 5.01], [8.79, 1.91, 8.36], [1.79, 8.49, 2.35]]}}, "density": {"method": "The volume that VASP's r²SCAN+rVV10 gave after the learned potential's quench.", "known_error": "It was 4% from the measured density (root mean square) in 45 oxide glasses and dense films.", "g_per_cm3": 3.78}, "thermal_conductivity": {"method": "Calculated by the harmonic theory of Allen and Feldman, in r²SCAN+rVV10 without spin, by our plane-wave PAW DFT code. That relaxed the cell's atoms again at its volume, to 0.003 eV/Å, and found its force constants by perturbation theory, at 500 eV and Γ. They were interpolated to 4×4×4 wavevectors, with the long-ranged forces of the Born charges. A mode's diffusivity sums its couplings to the others by the heat flux, and we gave that sum's delta function a Gaussian's standard deviation of 1.4 meV, which is four spacings of the lower half of the modes. The modes have Bose–Einstein statistics, and the structure is frozen at every temperature. Anharmonicity, the long free paths of sound waves, any electrons' heat and a film's interfaces are left out.", "known_error": "It usually reads low, and it failed its check on films. For about 55 bulk oxide glasses at room temperature, it gave a median 0.8 of the measured value, and 0.65 to 1.1 for eight in ten. About a quarter of those were measured as diffusivities, which we multiplied by our own heat capacities. For 19 oxide and nitride films the median was 0.8 too, but that range was 0.5 to 1.6, and it predicted the changes between one laboratory's films no better than assuming none. In–Zn and In–Ga–Zn oxides read 0.45 to 0.75, and no oxide of Hf or Zr could be checked. Other temperatures are nearly unchecked, and the cold values can be much lower still, as Si₃N₄'s was at 100 K.", "at_300_k_w_per_m_k": 1.09, "along_x_y_and_z_at_300_k_w_per_m_k": [1.07, 1.14, 1.07], "by_temperature_w_per_m_k": {"100 K": 0.429, "150 K": 0.672, "200 K": 0.856, "250 K": 0.992, "300 K": 1.09, "400 K": 1.22, "500 K": 1.29, "600 K": 1.34}}, "dielectric_response": {"method": "Perturbation theory in r²SCAN+rVV10 by our DFT code, on a shifted 2×2×2 mesh, with the ions' part from the harmonic modes at Γ. One soft mode can dominate that part in a cell.", "known_error": "These weren't themselves checked against measurements. In 356 oxide cells both constants were a median 2% above those of a method in VASP, whose static constant erred by about 25% against measured oxides. That one was 1.6 to 1.8 times too high for five of nine films with much La or Zr, and only 0.4 to 0.6 of the four highest measured constants, those of Nb₂O₅, SrTa₂O₆, LaLuO₃ and a bismuth borate.", "electronic_dielectric_constant": 3.19, "static_dielectric_constant": 11.3, "mean_born_charges_e": {"Al": 2.72, "B": 2.25, "La": 3.92, "N": -2.22, "O": -1.98}}, "run_times": ["r²SCAN+rVV10 relaxation, perturbation theory with a field and Allen–Feldman sums in our DFT code (102 atoms): 407 s on 16 vCPUs (AMD EPYC)."]}